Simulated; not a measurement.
{"formula": "Ca3Au4Ga4", "space_group": "Immm", "property": "electric field gradients and quadrupole couplings", "method": {"name": "r²SCAN", "program": "dft", "known_error": "These runs use's own PAW data, which differ from the ground state's."}, "notes": ["The gradients are for atoms at rest. Vzz is the tensor's principal value of largest size. A coupling is the size of eQVzz/h, for the isotope's tabulated quadrupole moment Q (Stone, IAEA, INDC(NDS)-0833, 2021). A site's number counts its element's sites in the structure's order.", "Spin–orbit coupling is left out, which can move the gradients at and beside Au. In our tests it moved some heavy elements' by next to nothing, and Bi's in Bi₂Se₃ by over half."], "caution": "Some of these results are doubtful; see the notes after them.", "values": {"sites": {"Ca1": {"Vzz_1e21_V_per_m2": 0.82, "asymmetry": 0.42, "isotope": "43Ca", "quadrupole_coupling_size_MHz": 0.808, "highest_NQR_line_MHz": 0.17}, "Ca2": {"Vzz_1e21_V_per_m2": -0.69, "asymmetry": 0.57, "isotope": "43Ca", "quadrupole_coupling_size_MHz": 0.681, "highest_NQR_line_MHz": 0.141}, "Au1": {"Vzz_1e21_V_per_m2": 5.66, "asymmetry": 0.89, "Vzz_axis": "along a", "isotope": "197Au", "quadrupole_coupling_size_MHz": 74.8, "highest_NQR_line_MHz": 42.0}, "Au2": {"Vzz_1e21_V_per_m2": 37.1, "asymmetry": 0.34, "Vzz_axis": "along a", "isotope": "197Au", "quadrupole_coupling_size_MHz": 491, "highest_NQR_line_MHz": 250}, "Ga1": {"Vzz_1e21_V_per_m2": 10.9, "asymmetry": 0.07, "isotope": "69Ga", "quadrupole_coupling_size_MHz": 45.1, "highest_NQR_line_MHz": 22.6}, "Ga2": {"Vzz_1e21_V_per_m2": 3.29, "asymmetry": 0.31, "isotope": "69Ga", "quadrupole_coupling_size_MHz": 13.6, "highest_NQR_line_MHz": 6.91}}}, "structure": {"cell": {"a": 4.05, "b": 4.511, "c": 25.926}, "sites": [["Ca", "2a", 0, 0, 0], ["Ca", "4j", 0.5, 0, 0.3544], ["Au", "4i", 0, 0, 0.2559], ["Au", "4j", 0.5, 0, 0.0948], ["Ga", "4i", 0, 0, 0.4517], ["Ga", "4j", 0.5, 0, 0.1927]], "relaxed_in": "r²SCAN", "starting_structure": "a calculated one from the Alexandria database"}, "ground_state": {"method": "r²SCAN", "program": "dft", "energy_above_hull_meV_per_atom": 45, "magnetic_order": "none"}, "notes_on_the_results": {"notes": ["By Löwdin's projections in the DFT code, Au1's d orbitals hold 9.61 electrons, and dxy + dx²−y² − (dxz + dyz)/2 − dz² is −0.02, with z along the axis of Vzz; Au2's d orbitals hold 9.62 electrons, and dxy + dx²−y² − (dxz + dyz)/2 − dz² is −0.07, with z along the axis of Vzz. These counts move charge from anions to cations, so they compare only between sites with like neighbours, and to about 0.03 electron. A positive imbalance makes Vzz more positive, but uneven p orbitals, which aren't counted, often outweigh it.", "The gradient at Au1 and Au2 is less sure than the known error says. Those of linear gold(I) were 11 to 38% too small, and those of square-planar gold(III) up to 1.9 mm/s off, most of all where the measured one is near zero.", "At Ca1, Ca2, Ga1 and Ga2, a coarser mesh of k-points may change the gradient by up to a quarter, or by 0.04 × 10²¹ V/m² where it is small.", "Where the asymmetry is near 1, Vzz's sign and axis say little.", "The remaining notes are on the crystal's structure and ground state.", "Another structure of this formula, one from Alexandria in space group Immm too but with its atoms arranged differently, lies 43 meV per atom below the crystal."]}, "run_times": {"this_property": ["r²SCAN single point with electric field gradients (11 atoms, 880 k-points): 44 s on 4 vCPUs (Intel Xeon).", "r²SCAN single point with electric field gradients on a coarser k-mesh as a check (11 atoms, 400 k-points): 36 s on 4 vCPUs (Intel Xeon).", "r²SCAN single point (11 atoms, 400 k-points): 77 s on 4 vCPUs (Intel Xeon).", "Together these used 10 vCPU-minutes."]}}